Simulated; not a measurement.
{"formula": "C6H4N2O6", "space_group": "P2_1/c", "property": "effective masses", "method": {"name": "r²SCAN+rVV10 without spin–orbit coupling or phonons, as the bare bands' conductivity masses, averaged over each edge's carriers at 300 K", "program": "The DFT code and BoltzTraP2 26.3.1"}, "notes": ["A carrier's mass is the harmonic mean over directions.", "The distance to the next band is the least at one k-point, among the states within 0.1 eV of the edge.", "Values are capped at 50 mₑ. A heavier mass is only rough, and the interpolation's noise can make it far too light.", "Coordinates of k are in the reciprocal axes of the conventional cell.", "The remaining notes are on the crystal's structure and ground state.", "In a crystal of molecules, the gap in r²SCAN+rVV10 was typically 35 to 45% narrower than by G₀W₀ in our tests."], "values": {"electron_mass_mₑ": 13, "electron_masses_by_direction_mₑ": {"along b": 5.4, "at 12° from c": 29, "at 12° from the normal to the bc plane": "over 50"}, "electron_density_of_states_mass_mₑ": 13, "effective_density_of_conduction_states_at_300_K_per_cm3": 1.1e+21, "conduction_bottom_at": "near k = (0.5, 0.44, 0)", "distance_to_the_next_conduction_band_eV": 0.0, "hole_mass_mₑ": 3.0, "hole_masses_by_direction_mₑ": {"along a": 2.1, "along b": 2.1, "along c": 40}, "hole_density_of_states_mass_mₑ": 4.9, "effective_density_of_valence_states_at_300_K_per_cm3": 2.8e+20, "valence_top_at": "near k = (0, 0.48, 0)", "distance_to_the_next_valence_band_eV": 0.0}, "structure": {"cell": {"a": 11.614, "b": 4.879, "c": 12.196, "beta": 89.78}, "sites": [["C", "4e", 0.1335, 0.1564, 0.4661], ["C", "4e", 0.1723, 0.2031, 0.0577], ["C", "4e", 0.1994, 0.569, 0.926], ["C", "4e", 0.2754, 0.2293, 0.6083], ["C", "4e", 0.3002, 0.6455, 0.9775], ["C", "4e", 0.3385, 0.5003, 0.0675], ["H", "4e", 0.024, 0.1279, 0.3535], ["H", "4e", 0.122, 0.0337, 0.0891], ["H", "4e", 0.35, 0.6842, 0.446], ["H", "4e", 0.3851, 0.1819, 0.2164], ["O", "4e", 0.0366, 0.2395, 0.4202], ["O", "4e", 0.0747, 0.6481, 0.7838], ["O", "4e", 0.2211, 0.5813, 0.3023], ["O", "4e", 0.3098, 0.1153, 0.1904], ["O", "4e", 0.4856, 0.0622, 0.6903], ["O", "4e", 0.4966, 0.7194, 0.5781], ["N", "4e", 0.1641, 0.722, 0.8324], ["N", "4e", 0.4458, 0.5802, 0.1144]], "relaxed_in": "r²SCAN+rVV10", "starting_structure": "a measured one from the Crystallography Open Database"}, "ground_state": {"method": "r²SCAN+rVV10", "program": "dft", "energy_above_hull_meV_per_atom": 518, "magnetic_order": "none"}, "notes_on_the_results": {"notes": ["The conduction band comes within 0.02 eV of its bottom at a point near k = (0, 0.48, 0) too.", "Electrons, whose edge lies at a point near k = (0.5, 0.44, 0): 5.44 mₑ along b, 28.9 at 12° from c and 110 at 12° from the normal to the bc plane, with a harmonic mean of 13.2. Their band comes within 0.02 eV of that edge at a point near k = (0, 0.48, 0), where the gap counts as direct. Their density-of-states mass, with all bands and valleys, is 12.6 mₑ. At the edge's own wavevector, the next band lies 0.02 eV higher. Among the states within 0.1 eV of the edge, that vertical distance falls to zero.", "Two bands meet at the valence top, to within 5 meV.", "The remaining notes are on the crystal's structure and ground state.", "Its volume ends 7% smaller than in the measured structure from which it began. The calculation leaves out thermal and zero-point expansion."], "on_the_method": {"known_error": "We have no test on crystals of molecules or on bands as narrow as its electrons' and holes', whose masses depend strongly on the functional, and whose real carriers often hop as small polarons."}}, "run_times": {"this_property": ["r²SCAN+rVV10 single point with band energies, 6 runs (72 atoms, 12 k-points): from 18 s (bands at 28 k-points) to 4.5 min (bands at 320 k-points) on 16 vCPUs (Intel Xeon), summing to 12 min.", "BoltzTraP2, band interpolation and Boltzmann transport (72 atoms, 14 bands, 338 irreducible k-points): 6 s on 4 vCPUs (Intel Xeon).", "Together these used 3.1 vCPU-hours."]}}